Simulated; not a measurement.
{"reaction": "InMe2(NEt2) → InMe(NEt2) + Me", "what": "Loss of Me from (diethylamido)dimethylindium as a radical, in the gas", "ligands": {"Me": "methyl", "NEt2": "diethylamido"}, "about": "Each species is calculated as one uncharged molecule in vacuum, in its lowest form found, whatever its form in a real solid, liquid or vapour. Molecules are chosen to fill series, and some have never been made.", "series": ["Loss of Me from MMe2(NEt2) as a radical, in the gas", "Loss of X from In(NEt2)X2 as a radical, in the gas", "Loss of Me from InMe2Z as a radical, in the gas"], "method": {"program": "The DFT code, in Gaussian basis sets, with all electrons and scalar relativity (X2C).", "structures": "Shapes, conformers and spins were searched with the learned potential OrbMol-v2. The lowest few of each spin were then relaxed in PBE0-D3(BJ), which also gave the harmonic vibrations. That used x2c-TZVPPall on C and H, and the energies' basis on other atoms.", "energies": "Single points on those structures, each with a search for lower electronic states, in x2c-TZVPPall (quadruple zeta from K on) with added diffuse functions, and with no counterpoise correction. Open shells are unrestricted, and so is a singlet where that lowers it. Each species has the spin that is lowest in ωB97M-V, which is the main method. ωB97M(2) is a double hybrid.", "CCSD(T)": "On restricted Hartree–Fock orbitals, in x2c-TZVPPall, plus MP2's change on going to x2c-QZVPPall with added diffuse functions. Hf to Hg instead have cc-pwCVTZ-PP and cc-pwCVQZ-PP, with core potentials. The valence is correlated, with any shells just under it, and the rest is frozen. It isn't extrapolated to a complete basis.", "thermal_terms": "An ideal gas at 1 bar, of rigid rotors with PBE0-D3(BJ)'s unscaled harmonic vibrations. The entropy of modes under about 100 cm⁻¹ is damped by Grimme's formula. Only one conformer counts, so entropies and free energies of floppy molecules are rough. All the methods share these terms, and the spin–orbit shift.", "charges_and_bond_orders": "Intrinsic charges and spin populations come from the DFT code's own form of intrinsic atomic orbitals, and bond orders are Wiberg–Mayer indices in similar orbitals.", "spin_orbit_coupling": "Its shift is that of self-consistent two-component PBE0, in a triple-zeta basis with spin–orbit core potentials on heavy atoms. A light degenerate radical has its first-order lowering instead, and a free F, Cl or Br atom has its hydride's shift plus that lowering (an atom's from the DFT code's built-in PBE atom)."}, "check_against_measurements": "This reaction counts as unchecked, as the check had too few cases like it. On 36 measured main-group bond enthalpies (nearly all to H, halogens or alkyls, and none of them to Ga or In), ωB97M-V is off by a mean of 10 kJ/mol (3.1%), and passes the marks that were set beforehand.", "check_of_the_search": "Of 139 random reactions that were searched again, with 2.5 times the effort and other random starts, 0 of 263 species and 2 of 32 saddles came out over 4 kJ/mol lower. The largest fall in a barrier was 41 kJ/mol (13%). The reaction enthalpies moved by a mean of 0.1 kJ/mol (0.04%). That leaves out 1 whose repeat hadn't ended.", "products_less_reactants": {"enthalpy_at_298_K_kJ_per_mol": {"ωB97M-V": 270.9, "PBE0-D3(BJ)": 256.6, "r²SCAN-D4": 236.6, "ωB97M(2)": 270.5, "CCSD(T)": 266.0}, "agreement": "The 5 values agree on its sign. They span 34 kJ/mol, or 13% of ωB97M-V's.", "its_parts_kJ_per_mol": {"ωB97M-V electronic energy": 284.8, "spin–orbit shift": 0.1, "PBE0-D3(BJ) zero-point energy": -17.3, "heating to 298 K": 3.4}, "PBE0-D3(BJ)_entropy_at_298_K_J_per_mol_K": 156, "ωB97M-V_Gibbs_energy_at_1_bar_kJ_per_mol": {"298 K": 224, "500 K": 190, "700 K": 156}, "D3(BJ)_dispersion's_part_of_PBE0's_value_kJ_per_mol": 5.9}, "the_broken_bond_in_PBE0-D3(BJ)": {"ligand": "Me", "distances_Å": {"In–C": 2.15}, "bond_order": 0.86, "relaxed_force_constant_N_per_m": 193, "ligand's_intrinsic_charge_e": -0.31, "ligand's_Bader_charge_e": -0.38, "electronic_energy_to_part_the_unrelaxed_fragments_kJ_per_mol": 308, "their_relaxation_afterwards_kJ_per_mol": {"the rest": -5, "the ligand": -33}}, "ceilings_on_the_rate": {"method": "A rough ceiling, as no path was searched: the equilibrium constant, times the rate at which the two products would rejoin if every collision of hard spheres 5 Å across did so, and at most kT/h. A barrier to rejoining, a change of spin or the need to line up makes the real rate lower, perhaps by powers of ten. It's the forward rate alone, in the high-pressure limit, so a small molecule at a reactor's pressure can be far slower, and a surface far faster. The rates aren't checked against measurements, and an error of 10 kJ/mol changes one 8-fold at 300 °C. The methods share their entropies, whose error can be tenfold too, and isn't in the spread.", "200 °C": {"log10_of_the_rate_per_s": {"ωB97M-V": -11.5, "PBE0-D3(BJ)": -9.9, "r²SCAN-D4": -7.7, "ωB97M(2)": -11.5, "CCSD(T)": -11.0}, "spread_across_methods_in_powers_of_ten": 3.8, "in_ωB97M-V": {"set_by": "the products' parting", "ΔH_kJ_per_mol": 271, "log10_of_the_prefactor_of_exp(−ΔH/RT)_per_s": 18.4}}, "300 °C": {"log10_of_the_rate_per_s": {"ωB97M-V": -6.3, "PBE0-D3(BJ)": -5.0, "r²SCAN-D4": -3.1, "ωB97M(2)": -6.2, "CCSD(T)": -5.8}, "spread_across_methods_in_powers_of_ten": 3.1, "in_ωB97M-V": {"set_by": "the products' parting", "ΔH_kJ_per_mol": 270, "log10_of_the_prefactor_of_exp(−ΔH/RT)_per_s": 18.4}}, "400 °C": {"log10_of_the_rate_per_s": {"ωB97M-V": -2.6, "PBE0-D3(BJ)": -1.5, "r²SCAN-D4": 0.1, "ωB97M(2)": -2.5, "CCSD(T)": -2.2}, "spread_across_methods_in_powers_of_ten": 2.7, "in_ωB97M-V": {"set_by": "the products' parting", "ΔH_kJ_per_mol": 269, "log10_of_the_prefactor_of_exp(−ΔH/RT)_per_s": 18.3}}}, "species": [{"species": "InMe2(NEt2)", "name": "(diethylamido)dimethylindium", "formula": "C6H16InN", "spin": "singlet", "starts_relaxed": {"by the learned potential": 32, "by DFT, until clearly higher": 3}, "in_PBE0-D3(BJ)": {"bonds_to_the_centre": [{"ligand": "Me", "count": 2, "distances_Å": {"In–C": 2.149}, "bond_order": 0.86, "relaxed_force_constant_N_per_m": 193, "ligand's_intrinsic_charge_e": -0.31}, {"ligand": "NEt2", "count": 1, "distances_Å": {"In–N": 2.036}, "bond_order": 0.93, "relaxed_force_constant_N_per_m": 271, "ligand's_intrinsic_charge_e": -0.35}], "angles_degrees": {"C–In–C": [134], "C–In–N": [113]}, "centre's_charge_e": {"intrinsic": 0.96, "Bader": 1.31}, "dipole_moment_D": 0.67, "highest_filled_level_eV": -5.63, "orbital_gap_eV": 5.06, "zero_point_energy_kJ_per_mol": 548.3, "entropy_at_298_K_J_per_mol_K": 487, "strongest_harmonic_infrared_bands_[cm⁻¹,km/mol]": [[734, 75], [1223, 93], [2985, 126], [3112, 73], [3121, 77]], "atoms_Å": "In 0.000 0.000 0.000; C -1.294 -1.233 1.194; H -1.994 -1.765 0.548; H -1.857 -0.644 1.915; H -0.699 -1.974 1.731; C 0.443 2.103 -0.033; H -0.067 2.632 0.771; H 1.519 2.255 0.070; H 0.131 2.530 -0.987; C 3.445 -0.659 -1.866; C 1.995 -0.440 -2.283; N 1.031 -1.057 -1.402; C 0.856 -2.478 -1.593; C -0.020 -2.840 -2.786; H 3.626 -0.225 -0.880; H 3.688 -1.722 -1.812; H 4.133 -0.196 -2.578; H 1.804 0.638 -2.323; H 1.863 -0.798 -3.314; H 0.410 -2.908 -0.690; H 1.830 -2.977 -1.703; H 0.383 -2.435 -3.715; H -0.099 -3.924 -2.902; H -1.026 -2.434 -2.654"}}, {"species": "InMe(NEt2)", "name": "(diethylamido)(methyl)indium", "formula": "C5H13InN", "spin": "doublet", "⟨S²⟩_in_ωB97M-V": 0.755, "starts_relaxed": {"by the learned potential": 32, "by DFT, until clearly higher": 3}, "in_PBE0-D3(BJ)": {"bonds_to_the_centre": [{"ligand": "Me", "count": 1, "distances_Å": {"In–C": 2.206}, "bond_order": 0.89, "relaxed_force_constant_N_per_m": 139, "ligand's_intrinsic_charge_e": -0.27}, {"ligand": "NEt2", "count": 1, "distances_Å": {"In–N": 2.06}, "bond_order": 0.96, "relaxed_force_constant_N_per_m": 240, "ligand's_intrinsic_charge_e": -0.31}], "angles_degrees": {"C–In–N": [111]}, "centre's_charge_e": {"intrinsic": 0.58, "Bader": 0.87}, "centre's_intrinsic_spin_population": 0.72, "dipole_moment_D": 0.08, "highest_filled_level_eV": -5.25, "orbital_gap_eV": 2.75, "zero_point_energy_kJ_per_mol": 452.8, "entropy_at_298_K_J_per_mol_K": 449, "strongest_harmonic_infrared_bands_[cm⁻¹,km/mol]": [[1183, 46], [1234, 51], [2945, 94], [2956, 99], [3117, 74]], "atoms_Å": "In 0.000 0.000 0.000; C 0.665 1.511 -1.464; H 0.155 1.314 -2.408; H 0.429 2.512 -1.113; H 1.742 1.401 -1.595; C 2.786 -2.387 -1.543; C 1.317 -2.063 -1.794; N 0.518 -1.901 -0.601; C 0.253 -3.135 0.092; C -0.694 -2.972 1.260; H 2.904 -3.324 -0.996; H 3.256 -1.594 -0.957; H 3.327 -2.484 -2.487; H 1.262 -1.145 -2.388; H 0.880 -2.854 -2.424; H -0.178 -3.863 -0.616; H 1.181 -3.597 0.462; H -0.277 -2.301 2.017; H -0.885 -3.934 1.739; H -1.653 -2.560 0.934"}}, {"species": "Me", "name": "methyl radical", "formula": "CH3", "smiles": "[CH3]", "spin": "doublet", "⟨S²⟩_in_ωB97M-V": 0.753}], "run_times": ["search over shapes, conformers and spins, with the learned potential OrbMol-v2, 3 runs (4 to 24 atoms): 14 to 160 s each on 4 vCPUs (AMD EPYC).", "PBE0-D3(BJ) relaxations and vibrations, in the DFT code, 2 runs (20 to 24 atoms): 454 to 505 s each on 8 vCPUs (AMD EPYC).", "single points in four functionals, with PBE0's charges and bond orders, in the DFT code, 2 runs (20 to 24 atoms): 113 to 224 s each on 8 vCPUs (AMD EPYC).", "PBE0-D3(BJ) relaxations and vibrations, in the DFT code (4 atoms): 14 s on 4 vCPUs (Intel Xeon).", "single points in four functionals, with PBE0's charges and bond orders, in the DFT code (4 atoms): 15 s on 4 vCPUs (AMD EPYC).", "PBE0 single points without and with spin–orbit coupling, in the DFT code, 2 runs (20 to 24 atoms): 19 to 71 s each on 8 vCPUs (AMD EPYC).", "CCSD(T) in a triple-zeta basis, and MP2 in a quadruple-zeta one, in the DFT code, 2 runs (20 to 24 atoms): 481 to 1,236 s each on 32 vCPUs (AMD EPYC).", "CCSD(T) in a triple-zeta basis, and MP2 in a quadruple-zeta one, in the DFT code, in which at least one calculation stopped for want of memory (20 atoms): 326 s on 16 vCPUs (AMD EPYC).", "PBE0 single points without and with spin–orbit coupling, in the DFT code (4 atoms): 3 s on 4 vCPUs (AMD EPYC).", "CCSD(T) in a triple-zeta basis, and MP2 in a quadruple-zeta one, in the DFT code (4 atoms): 4 s on 4 vCPUs (AMD EPYC).", "PBE0-D3(BJ) single points of the two unrelaxed fragments, in the DFT code (20 atoms): 17 s on 8 vCPUs (AMD EPYC)."]}